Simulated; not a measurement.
{"step": "Ti(NH2)I3* + H* → Ti(NH2)I2* + HI*", "face": "TiN(100)", "about": "Part of a network of reactions for the thermal atomic layer deposition of TiN on itself. The slab was cut from the crystal at rev-vdW-DF2's lattice (a = 4.230 Å), and is 6.4 Å thick, with its lowest 50% of atoms held and N and Ti outermost. In rev-vdW-DF2 it had the lowest surface energy of 6 endings with the film's own formula, of 6 low-index faces that aren't polar, each in its smallest cell. In rev-vdW-DF2's tests of this slab with Cl, CO and an adatom, a finer k-mesh than the energies' moved an energy of adsorption by up to 0.03 eV (1.4%), a wider cell (where the site was the same) by 0.010 eV (0.5%), and more held layers by 0.12 eV (6.2%), where the percentages are of those energies' mean size. Its low work function can bring the program's warning of density in the vacuum, but 7.5 Å more vacuum moved the energies of NH₃, NH₂ and Br by under 0.001 eV (0.1% of their binding). Vibrations are taken on a rigid slab, so by the reduced mass the stretch of a bond to one of its N, other than H's, can be a quarter or more too low.", "method": "Plane-wave PAW DFT in our DFT code. rev-vdW-DF2 made the structures and vibrations, from starts that learned potentials proposed, and r²SCAN+rVV10, optB88-vdW and RPBE are single points on those structures. optB88-vdW is close kin to rev-vdW-DF2, so their agreement shows little, and RPBE has no dispersion, so it binds large fragments too weakly. A star marks what is adsorbed. Each fragment is alone in its cell on a clean face, where a film that grows is crowded and rough. Energies are electronic, with no zero-point energy unless they say so. The slab is Ti48N48, with its lowest 48 atoms held, in a cell of 1.07 nm² by 22.5 Å, with a dipole correction. Its k-mesh is 2×2 shifted for structures and 3×3 for energies, which are extrapolated from a Gaussian smearing of 0.2 eV. Each energy had a search for lower electronic states. rev-vdW-DF2's also tested for a magnet, and the other methods have spin only where it found one. Wavenumbers are with the slab held still, so by the reduced mass the stretch of a bond to one of its atoms is too low, by up to about half where that atom is much the lighter. Reactants and products are each at their lowest found, and apart, from runs that aren't among those timed here. Atoms count as bonded within 1.22 times the sum of their covalent radii plus 0.1 Å, and hollows of different stacking aren't told apart.", "search": "The learned potential PET-MAD began 18 scans and 40 guesses with the bonds half made, and refined the lowest, which it also tried at 24 other places. Another learned potential climbed from 32 copies of the lowest tops. DFT tried 3 of the lowest paths, and a lower one may exist. Moves between sites and conformers are taken to be faster than the step. One calculator jumped between all these structures, which is the likely cause of any warning on its trajectory's energy.", "known_errors": ["Against 15 barriers of small molecules on Ru, Rh, Ir and NiAl, derived from measurements (three are those of functionals that match molecular beams, one of them RPBE), the mean absolute error was 0.41 eV (46% of the mean size) in rev-vdW-DF2, 0.50 (55%) in r²SCAN+rVV10, 0.35 (39%) in optB88-vdW and 0.16 (18%) in RPBE. On average rev-vdW-DF2 put the 7 from the gas 0.56 eV (77%) too low, the 5 splittings on the surface 0.29 eV (31%) too low and the 3 recombinations 0.28 eV (22%) too high. In rev-vdW-DF2, 29 differences between them of over 0.2 eV (0.87 on average) were 58% off, and 86% had the right sign. So rev-vdW-DF2 missed our pass mark (0.2 eV and 25%, with differences under 50% off and 85% right in sign). RPBE met it. Trends between faces are barely tested. No measured case had a halogen, a precursor or a large ligand, or was on Mo or a silicide.", "In all 26 whole reactions that were checked against tabulated enthalpies (of metal halides, carbonyls and RuO₄), all four methods put the way from the gaseous precursor to the film too far uphill, by a mean 1.6 to 1.9 eV a molecule (47% to 57% of the mean size). Their spread doesn't show this error, and how it's shared among the steps is unknown.", "A random 162 steps were searched again on PET-MAD alone, about three times as hard and from another seed. In rev-vdW-DF2 its top was over 0.1 eV lower (about 14% of a typical barrier) in 24, and that much higher in 11. Only 10 of the lower ones were converged saddles that lead to the products, and those were at most 0.5 eV lower.", "As a test of the program alone, VASP made r²SCAN+rVV10 single points on the same structures for 1099 steps of smaller fragments without spin. Its barriers differed from our DFT code's by a mean 0.004 eV (0.6% of their mean size), and by at most 0.03."], "outcome": "On the lowest proposed path DFT couldn't converge this step's saddle, so the barrier is only an estimate, which may be too high or too low. The top is no stationary point: DFT relaxed it with its reacting coordinates held where PET-MAD's path was highest, and with springs on any other bond within the adsorbate that was about to part. ", "reaction_energy_eV": {"rev-vdW-DF2": 1.91, "r²SCAN+rVV10": 2.2, "optB88-vdW": 2.0, "RPBE": 1.66, "range": "0.54 eV, 28% of their mean size (0.29 eV without RPBE)", "signs": "agree"}, "in_rev-vdW-DF2": {"apart": {"Ti(NH2)I3*": "Ti to 1 N and 4 Ti; I to 1 Ti (×3); N to 1 Ti", "H*": "H to 1 Ti", "Ti(NH2)I2*": "Ti to 1 N and 4 Ti; I to 1 Ti (×2); N to 1 Ti", "HI*": "I to 1 Ti"}, "at_the_top": {"bonds_to_the_slab_Å": {"Ti1–N(s)": [1.95], "Ti1–Ti(s)": [2.86, 3.04, 3.05, 3.24], "I2–Ti(s)": [3.03], "I3–Ti(s)": [3.12], "I4–Ti(s)": [3.09], "N5–Ti(s)": [2.17]}, "own_bonds_Å": {"Ti1–I2": 2.69, "Ti1–I4": 2.67, "Ti1–N5": 2.0, "N5–H6": 1.02, "N5–H7": 1.02, "I3–H8": 1.73}, "bader_charge_e": -0.3, "bader_charges_e": {"Ti1": 1.52, "I2": -0.58, "I3": -0.15, "I4": -0.59, "N5": -1.25, "H6": 0.35, "H7": 0.35, "H8": 0.03}, "work_function_eV": {"clean": 3.17, "with_it": 3.84}, "d_band_centre_of_the_bonded_atoms_when_clean_eV": 0.79, "moment_of_the_cell_μB": 0.42, "largest_move_of_a_slab_atom_Å": 0.16, "wavenumbers_cm-1": "42i 25 28 40 46 55 62 67 98 141 159 265 304 348 371 521 543 562 602 617 1300 1466 3349 3431"}}, "notes": ["In rev-vdW-DF2, r²SCAN+rVV10, optB88-vdW the top lies below the reactants or the products, so the barrier is only the rise to the higher of those."], "run_times": ["a search for a fragment's poses with the learned potential PET-MAD (103 atoms): 328 s on 16 vCPUs (AMD EPYC).", "a search for a step's saddles with the learned potential PET-MAD (104 atoms): 1,862 s on 16 vCPUs (AMD EPYC).", "rev-vdW-DF2 search for a saddle and its ends in our DFT code, with the learned potential PET-MAD choosing the steps (104 atoms): 21,032 s on 16 vCPUs (Intel Xeon).", "rev-vdW-DF2 relaxation of a slab in our DFT code (96 atoms): 72 s on 16 vCPUs (Intel Xeon).", "rev-vdW-DF2 single point on a slab in our DFT code, with a search for lower electronic states, 2 runs (96 atoms): 50 to 317 s each on 16 vCPUs (AMD EPYC, Intel Xeon).", "r²SCAN+rVV10 single point on a slab in our DFT code, with a search for lower electronic states (96 atoms): 131 s on 16 vCPUs (AMD EPYC).", "optB88-vdW single point on a slab in our DFT code, with a search for lower electronic states (96 atoms): 105 s on 16 vCPUs (Intel Xeon).", "RPBE single point on a slab in our DFT code, with a search for lower electronic states (96 atoms): 47 s on 16 vCPUs (Intel Xeon).", "searches for saddles and their ends with a learned potential, and not DFT (104 atoms): 25 s on one shared H100.", "rev-vdW-DF2 single point on a slab in our DFT code, with a search for lower electronic states (104 atoms): 565 s on 32 vCPUs (Intel Xeon).", "r²SCAN+rVV10 single point on a slab in our DFT code, with a search for lower electronic states (104 atoms): 847 s on 32 vCPUs (Intel Xeon).", "optB88-vdW single point on a slab in our DFT code, with a search for lower electronic states (104 atoms): 672 s on 32 vCPUs (Intel Xeon).", "RPBE single point on a slab in our DFT code, with a search for lower electronic states (104 atoms): 682 s on 32 vCPUs (Intel Xeon).", "rev-vdW-DF2 force constants of an adsorbate by finite differences in our DFT code, 2 runs (104 atoms): 672 to 998 s each on 16 vCPUs (AMD EPYC, Intel Xeon)."]}